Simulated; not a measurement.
{"formula": "Li2EuSiO4", "space_group": "P3_121", "property": "electric field gradients and quadrupole couplings", "method": {"name": "r²SCAN", "program": "dft", "known_error": "In our tests on 74 crystals, none a known magnet or with a U, 83 quadrupole couplings lay typically 10% from the measured ones, but small ones can be far off, and in four salts with nearly degenerate d orbitals Fe's Mössbauer splittings were mostly 1.6 to 3 times too large."}, "notes": ["The gradients are for atoms at rest. Vzz is the tensor's principal value of largest size. A coupling is the size of eQVzz/h, for the isotope's tabulated quadrupole moment Q (Stone, IAEA, INDC(NDS)-0833, 2021). A site's number counts its element's sites in the structure's order.", "Spin–orbit coupling is left out, which can move the gradients at and beside Eu. In our tests it moved some heavy elements' by next to nothing, and Bi's in Bi₂Se₃ by over half.", "We haven't compared a gradient at Eu with measurement, so the known error doesn't cover it.", "The gradients are those of the magnetic state, whose order, uneven filling of the orbitals or slight distortion can give a site a gradient or an asymmetry that the structure's symmetry forbids. Where it makes a site's atoms differ, the largest is given. An NQR line leaves out the hyperfine field of that order, which would split it.", "The remaining notes are on the crystal's structure and ground state.", "r²SCAN can make the volume of a compound of divalent Eu 5% too small.", "r²SCAN puts europium's filled 4f states too high, so the real gap may be much wider than r²SCAN's.", "r²SCAN can choose the wrong magnetic order, or give one to a crystal that really has none."], "caution": "Some of these results are doubtful; see the notes after them.", "values": {"sites": {"Li": {"Vzz_1e21_V_per_m2": -0.14, "asymmetry": 0.5, "Vzz_axis": "at 28° to its shortest bond (to O)", "isotope": "7Li", "quadrupole_coupling_size_MHz": 0.136, "highest_NQR_line_MHz": 0.071}, "Eu": {"Vzz_1e21_V_per_m2": -13.0, "asymmetry": 0.93, "isotope": "151Eu", "quadrupole_coupling_size_MHz": 283, "highest_NQR_line_MHz": 75.8}, "Si": {"Vzz_1e21_V_per_m2": 0.89, "asymmetry": 0.65}, "O1": {"Vzz_1e21_V_per_m2": 3.61, "asymmetry": 0.33, "isotope": "17O", "quadrupole_coupling_size_MHz": 2.23, "highest_NQR_line_MHz": 0.656}, "O2": {"Vzz_1e21_V_per_m2": 3.86, "asymmetry": 0.26, "isotope": "17O", "quadrupole_coupling_size_MHz": 2.39, "highest_NQR_line_MHz": 0.708}}}, "structure": {"cell": {"a": 5.005, "c": 12.415}, "sites": [["Li", "6c", 0.0721, 0.4071, 0.4208], ["Eu", "3a", 0.4186, 0, "1/3"], ["Si", "3b", 0.2786, 0, "5/6"], ["O", "6c", 0.035, 0.4869, 0.0601], ["O", "6c", 0.0674, 0.7596, 0.4965]], "relaxed_in": "r²SCAN", "starting_structure": "a calculated one from the Materials Project"}, "ground_state": {"method": "r²SCAN", "program": "dft", "energy_above_hull_meV_per_atom": 0, "magnetic_order": "ferromagnetic"}, "notes_on_the_results": {"notes": ["Where the asymmetry is near 1, Vzz's sign and axis say little."]}, "run_times": {"this_property": ["r²SCAN single point with electric field gradients (24 atoms, 256 k-points, spin-polarised): 43 s on 16 vCPUs (AMD EPYC)."]}}